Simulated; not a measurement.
{"material": "amorphous Sb₅₂Sn₁₂Te₃₆", "family": "selector and phase-change alloys", "design": {"base": "Sb", "second": "Sn", "second_percent": 12, "third": "Te", "third_percent": 36, "fourth": null, "fourth_percent": 0}, "nominal_atomic_percent": {"Sb": 52.0, "Sn": 12.0, "Te": 36.0}, "method": "One cell of this glass, which learned potentials quenched from the melt and DFT then relaxed. One cell's values scatter about the glass's. The melts were cooled under a load, which was chosen to bring six trial glasses near their measured densities. So fast a quench leaves more disorder than a real glass has, and the composition may really crystallise or unmix. VASP then calculated the cells in r²SCAN+rVV10 at one k-point, without spin. A learned potential proposes how the ions follow a strain or a field, and directions in which it slides are pinned. That can leave one cell's modulus a fifth too high. The moduli are Voigt's averages, an upper bound. Neighbours are counted within 0.4 Å of the sum of their covalent radii but not across four-membered rings, and their means are over the atoms. The mean bond length averages each kind of bond's median. The formation energy is from the elements' crystals and molecules, with no correction. The electrons' responses are plain r²SCAN's. The spectrum is of independent electrons on a finer mesh, with the empty bands raised by HSE06's shift. Tauc's line is fitted where α is 100,000 to 400,000 per cm. The index is at 1550 nm, from that spectrum alone. The index leaves out the defects' absorption, below the Tauc gap or under 0.25 eV in r²SCAN. A nearly gapless cell's index can be a fifth from the others'.", "check_against_measurements": {"summary": "Against measurements on chalcogenide films and glasses, this method's mean error, and its root-mean-square error in a change, were: density 3% low and 4% (32 cases, and 1 with no value); Young's modulus 14% low and 20% (32 cases); index 7% high and 11% (18 cases); dielectric constant κ 4% high and 24% (8 cases, and 2 with no value); Tauc gap 22% low and 29% (27 cases). Over amorphous materials of all sorts, they were 1% high and 2% for 50 bond lengths, and 1% high and 13% for 53 coordination numbers. Between like materials the Tauc gap did no better than predicting no change. There were too few cases to judge dielectric constant κ. No formation energy or thermal conductivity was compared.", "properties": {"density": {"bar": "met", "least_change_taken_as_resolved": "10%"}, "Young's modulus": {"bar": "missed, with an error in a change of 20%, against a bar of 13% and 44% for predicting no change", "least_change_taken_as_resolved": "22%"}, "refractive index": {"bar": "missed, with an error in a change of 11%, against a bar of 3.5% and 22% for predicting no change", "least_change_taken_as_resolved": "13%"}, "mean bond length": {"bar": "missed, with an error in a change of 2.7% among films, against a bar of 2% and 22% for predicting no change", "least_change_taken_as_resolved": "4%"}, "mean coordination number": {"bar": "missed, with an error in a change of 13% (15% among films), against a bar of 10% and 69% for predicting no change", "least_change_taken_as_resolved": "17%"}}, "failed": {"Tauc gap, between like materials": "an error in a change of 29%, against a bar of 9% and 24% for predicting no change"}}, "atoms_in_the_cell": {"Sb": 52, "Sn": 12, "Te": 36}, "density_g_per_cm3": 6.101, "youngs_modulus_gpa": 25.589, "mean_coordination": 3.02, "mean_bond_length_angstrom": 2.948, "formation_energy_ev_per_atom": 0.018, "bulk_modulus_gpa": 21.826, "shear_modulus_gpa": 9.807, "failures": [], "structure_from_the_learned_potential": {"cubic_cell_side_angstrom": 14.85, "positions_angstrom": {"Sb": [[8.667, 3.787, 0.577], [12.475, 11.302, 9.456], [9.499, 8.02, 1.881], [6.072, 8.082, 4.458], [10.359, 10.068, 11.168], [5.564, 3.167, 12.692], [10.27, 6.441, 5.698], [13.968, 11.523, 0.873], [14.16, 9.011, 9.914], [10.722, 1.563, 9.326], [7.098, 2.646, 8.385], [10.518, 7.275, 10.439], [9.901, 1.173, 0.35], [2.973, 2.677, 13.888], [5.094, 2.489, 6.261], [5.211, 4.167, 9.969], [11.424, 5.908, 3.066], [3.442, 0.726, 1.886], [6.487, 5.612, 5.963], [3.455, 11.16, 2.563], [12.196, 7.632, 7.485], [2.042, 13.648, 5.718], [5.42, 9.771, 6.888], [1.229, 8.504, 7.748], [2.999, 4.3, 7.97], [12.772, 3.527, 12.244], [2.737, 7.33, 11.306], [4.499, 4.691, 3.069], [8.272, 6.359, 8.218], [3.052, 5.306, 0.509], [4.207, 14.814, 7.487], [3.029, 8.335, 1.65], [13.616, 7.41, 1.793], [3.23, 6.988, 4.405], [11.339, 10.332, 6.986], [8.557, 0.561, 12.653], [13.629, 11.037, 5.204], [13.42, 3.831, 3.777], [14.384, 7.636, 5.597], [1.532, 9.96, 11.589], [8.204, 9.155, 7.552], [11.727, 7.149, 14.351], [13.276, 4.554, 8.174], [0.975, 6.244, 13.283], [13.53, 2.131, 9.75], [1.022, 6.068, 9.335], [6.315, 6.807, 10.302], [0.25, 4.828, 5.909], [1.572, 13.651, 14.388], [8.466, 6.438, 12.353], [13.093, 6.453, 11.855], [4.232, 6.79, 7.198]], "Sn": [[9.874, 11.047, 0.392], [1.697, 13.742, 10.298], [12.968, 14.756, 7.266], [10.745, 1.774, 4.262], [5.772, 13.077, 0.413], [8.492, 13.117, 8.497], [5.673, 8.72, 0.199], [8.922, 12.552, 4.373], [13.594, 0.326, 2.977], [12.798, 0.383, 13.364], [6.764, 1.406, 3.866], [5.275, 12.285, 11.395]], "Te": [[8.24, 14.355, 1.975], [4.724, 13.997, 3.817], [5.26, 5.859, 13.593], [7.608, 10.582, 9.943], [6.542, 0.167, 9.79], [0.042, 4.757, 1.509], [0.249, 1.223, 0.29], [10.945, 3.581, 6.648], [0.896, 8.959, 14.764], [7.957, 12.631, 13.301], [12.271, 10.118, 2.713], [2.357, 1.448, 9.012], [4.12, 10.919, 13.644], [3.581, 14.663, 12.543], [2.568, 2.746, 3.74], [6.542, 12.345, 6.33], [7.097, 6.592, 1.889], [9.929, 3.402, 11.406], [8.707, 0.33, 5.885], [1.18, 3.639, 11.884], [0.091, 12.666, 7.727], [5.719, 2.156, 0.955], [9.244, 9.055, 4.541], [3.154, 11.261, 9.514], [6.389, 10.757, 2.223], [11.933, 13.303, 4.886], [12.155, 10.011, 13.583], [0.645, 12.881, 2.972], [8.036, 9.064, 13.363], [10.634, 14.133, 11.195], [14.479, 12.969, 12.315], [11.864, 13.474, 0.74], [0.086, 1.233, 5.644], [11.493, 4.209, 0.401], [8.728, 3.732, 3.435], [2.854, 10.662, 5.282]]}}, "structure_relaxed_by_dft": {"cubic_cell_side_angstrom": 14.98, "positions_angstrom": {"Sb": [[9.03, 3.69, 0.528], [12.578, 11.473, 9.407], [9.719, 7.921, 2.063], [6.143, 8.353, 4.396], [10.382, 10.212, 11.082], [5.802, 3.132, 12.935], [10.202, 6.64, 5.805], [13.789, 11.318, 0.648], [14.218, 9.2, 10.015], [10.88, 1.499, 9.504], [7.428, 2.643, 8.632], [10.601, 7.302, 10.46], [10.021, 0.968, 0.455], [3.072, 2.502, 13.76], [5.403, 2.372, 6.433], [5.431, 4.078, 10.179], [11.442, 5.87, 3.324], [3.329, 1.304, 2.157], [6.487, 5.723, 5.654], [3.421, 11.216, 2.268], [12.232, 7.722, 7.547], [2.43, 13.822, 5.385], [5.516, 9.881, 6.868], [1.239, 8.818, 7.947], [3.123, 4.573, 8.182], [13.177, 3.334, 12.385], [2.819, 7.653, 11.601], [4.514, 5.18, 3.454], [8.374, 6.622, 8.644], [3.002, 5.263, 0.712], [4.338, 14.759, 7.47], [3.153, 8.247, 1.752], [13.744, 7.325, 2.131], [2.781, 7.251, 4.651], [11.505, 10.433, 6.949], [8.686, 0.402, 12.836], [13.772, 11.057, 5.22], [13.734, 3.752, 4.303], [14.655, 7.646, 5.8], [1.373, 10.205, 11.769], [8.157, 9.352, 7.809], [11.947, 6.799, 14.716], [13.211, 4.609, 8.478], [1.088, 6.22, 13.475], [13.72, 2.038, 9.726], [1.274, 6.383, 9.551], [6.481, 6.703, 10.798], [0.341, 4.91, 6.426], [1.677, 13.909, 14.687], [8.771, 6.439, 12.657], [13.368, 6.294, 12.193], [4.388, 6.895, 7.149]], "Sn": [[9.775, 10.677, 0.212], [1.024, 14.237, 10.168], [13.307, 0.202, 6.798], [11.06, 1.956, 4.548], [5.68, 13.146, 0.114], [8.539, 13.226, 8.448], [5.782, 8.695, 0.205], [9.045, 12.75, 4.209], [13.351, 0.079, 2.513], [12.793, 0.156, 13.575], [6.898, 1.458, 3.947], [5.129, 12.564, 11.436]], "Te": [[8.05, 14.489, 1.882], [4.783, 14.265, 3.5], [5.028, 5.77, 13.688], [7.396, 10.976, 10.046], [6.784, 0.16, 9.909], [0.137, 4.646, 2.033], [0.185, 1.286, 0.211], [10.905, 3.83, 6.925], [0.942, 8.934, 0.116], [8.043, 12.623, 13.392], [12.296, 9.992, 2.861], [2.241, 1.333, 8.519], [4.152, 10.866, 13.594], [3.264, 14.976, 12.339], [2.938, 3.089, 4.425], [6.679, 12.477, 6.155], [7.325, 6.563, 1.635], [10.345, 3.366, 11.553], [8.962, 0.317, 5.822], [1.454, 3.758, 11.825], [0.167, 13.022, 7.384], [5.666, 2.717, 1.499], [8.918, 9.219, 4.552], [2.814, 11.791, 9.749], [6.33, 10.966, 2.051], [12.096, 13.334, 4.829], [12.008, 9.722, 13.461], [0.395, 12.919, 2.489], [7.946, 9.08, 13.266], [10.763, 14.151, 11.297], [14.638, 12.873, 12.961], [11.646, 13.226, 0.637], [0.149, 1.241, 4.759], [11.823, 3.932, 0.475], [8.887, 3.646, 3.492], [2.856, 10.983, 5.01]]}}, "run_times": ["melt and quench on a learned NEP in LAMMPS, and an anneal on PET-MAD-S 1.6, 6 runs (100 atoms): 764 to 1,470 s each on 4 vCPUs (AMD EPYC, Intel Xeon).", "r²SCAN+rVV10 relaxation in VASP, 5 runs (100 atoms): 714 to 1,525 s each on 16 vCPUs (AMD EPYC, Intel Xeon).", "a step, with no result, 3 runs: 63 to 68 s each on 16 vCPUs (AMD EPYC, Intel Xeon).", "r²SCAN+rVV10 elastic constants in VASP, 5 runs (100 atoms): 915 to 2,004 s each on 16 vCPUs (AMD EPYC, Intel Xeon).", "HSE06 levels in VASP, 3 runs (100 atoms): 226 to 306 s each on 16 vCPUs (AMD EPYC, Intel Xeon).", "r²SCAN optical spectrum in VASP, 3 runs (100 atoms): 426 to 693 s each on 16 vCPUs (AMD EPYC, Intel Xeon)."]}